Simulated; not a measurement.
{"material": "amorphous As₄₄In₁₈S₃₈", "nominal_atomic_percent": {"As": 44.0, "In": 18.0, "S": 38.0}, "how_its_cells_were_made": "A learned potential (a NEP) cooled 6 melts of about 100 atoms (starting temperature 1200 K) at 0.7 K/ps, under 0.3 GPa, and another, PET-MAD, annealed them. VASP, in r²SCAN+rVV10 without spin, then relaxed each glass's atoms and volume at 0 K. The melts were cooled under a load, which was chosen to bring six trial glasses near their measured densities. So fast a quench leaves more disorder than a real glass has, and the composition may really crystallise or unmix.", "cell": "Number 5 of 6. One cell's values scatter about the glass's.", "atoms_in_the_cell": {"As": 44, "In": 18, "S": 38}, "structure": {"method": "A learned potential's quench, last relaxed in r²SCAN+rVV10 by our DFT code.", "cubic_cell_side_angstrom": 13.595, "positions_angstrom": {"As": [[4.3, 4.51, 5.92], [8.73, 4.51, 4.05], [0.23, 9.06, 6.41], [0.1, 12.4, 5.9], [3.94, 4.0, 3.47], [11.4, 9.07, 11.25], [12.51, 12.21, 9.12], [13.47, 10.2, 11.98], [3.25, 7.65, 7.64], [10.89, 10.53, 8.16], [5.65, 5.74, 2.96], [13.53, 7.63, 4.45], [12.5, 5.56, 2.53], [7.58, 2.44, 12.55], [10.01, 11.07, 11.65], [4.87, 8.36, 5.85], [10.08, 7.93, 4.19], [11.0, 4.06, 7.44], [6.04, 6.23, 5.39], [3.62, 10.14, 0.1], [1.97, 10.76, 5.69], [10.0, 6.12, 2.71], [7.26, 4.32, 7.67], [8.01, 1.41, 9.62], [5.18, 7.98, 2.05], [1.19, 8.33, 0.98], [10.01, 2.1, 12.82], [6.81, 3.09, 1.23], [0.5, 10.31, 9.54], [0.8, 2.56, 1.52], [9.55, 4.39, 10.38], [1.53, 4.41, 3.18], [2.06, 8.22, 3.31], [12.28, 8.67, 9.0], [10.82, 3.56, 5.01], [12.42, 7.58, 1.14], [6.31, 3.39, 9.67], [8.41, 12.47, 9.44], [11.96, 10.57, 5.88], [7.27, 4.68, 11.5], [12.2, 12.33, 11.66], [10.32, 2.01, 10.27], [12.0, 9.05, 3.11], [9.27, 5.6, 8.25]], "In": [[5.59, 11.83, 6.94], [0.22, 12.93, 3.27], [0.71, 2.68, 5.02], [6.65, 11.11, 2.8], [4.5, 0.87, 3.81], [6.26, 7.42, 13.21], [7.93, 1.68, 7.03], [9.77, 7.36, 12.44], [4.27, 12.75, 10.09], [5.95, 9.22, 9.47], [2.23, 2.04, 11.16], [3.33, 6.61, 11.44], [0.54, 4.24, 8.9], [8.31, 0.93, 3.65], [10.46, 12.22, 1.27], [0.58, 4.82, 12.51], [2.57, 1.38, 7.86], [4.03, 13.5, 0.2]], "S": [[2.45, 3.29, 13.33], [9.62, 10.17, 0.11], [2.2, 6.44, 0.39], [0.09, 2.19, 7.34], [10.05, 1.47, 5.52], [8.92, 12.16, 3.33], [2.57, 0.96, 5.4], [12.6, 5.6, 7.47], [7.03, 8.71, 3.12], [5.03, 0.52, 8.03], [2.96, 3.53, 9.18], [13.36, 2.95, 10.96], [2.67, 11.73, 12.46], [9.16, 0.06, 13.29], [3.98, 10.69, 8.57], [2.54, 5.88, 6.39], [4.73, 6.87, 9.17], [12.57, 4.07, 0.78], [4.65, 1.09, 11.74], [2.58, 0.41, 2.14], [1.93, 10.47, 3.45], [12.78, 1.62, 3.32], [11.12, 5.45, 11.47], [8.9, 2.98, 2.25], [6.5, 1.99, 4.97], [12.86, 12.05, 1.19], [7.63, 8.04, 11.14], [4.35, 8.94, 11.91], [5.06, 12.02, 4.46], [6.66, 9.25, 6.95], [6.67, 11.57, 10.52], [6.17, 0.94, 1.73], [1.02, 6.41, 10.59], [8.44, 6.39, 0.66], [5.03, 5.25, 12.65], [8.04, 12.51, 7.16], [1.81, 13.52, 9.8], [5.59, 11.42, 0.51]]}}, "density": {"method": "The volume that VASP's r²SCAN+rVV10 gave after the learned potential's quench.", "known_error": "It was about 4% under the measured density in 32 chalcogenide glasses and films.", "g_per_cm3": 4.35}, "thermal_conductivity": {"method": "Calculated by the harmonic theory of Allen and Feldman, in r²SCAN+rVV10 without spin, by our plane-wave PAW DFT code. That relaxed the cell's atoms again at its volume, to 0.003 eV/Å, and found its force constants by perturbation theory, at 300 eV and Γ. They were interpolated to 4×4×4 wavevectors. The long-ranged forces of the Born charges are left out in this cell, and the levels there are smeared by 0.05 eV. A mode's diffusivity sums its couplings to the others by the heat flux, and we gave that sum's delta function a Gaussian's standard deviation of 0.57 meV, which is four spacings of the lower half of the modes. The modes have Bose–Einstein statistics, and the structure is frozen at every temperature. Anharmonicity, the long free paths of sound waves, any electrons' heat and a film's interfaces are left out.", "known_error": "It usually reads low, and it failed its check on changes. For about 35 chalcogenide glasses and films at room temperature, it gave a median of about 0.75 of the measured value, and 0.6 to 1.15 for eight in ten. Most bulk selenides read about 0.7, as did Ge₂Sb₂Te₅, the best-measured film, while one laboratory's films and two Te-rich glasses mostly read high. It followed the changes among bulk Ge–Ga–Se glasses, but among like tellurides it did worse than assuming none. Other temperatures are unchecked, and many such glasses soften or crystallise below 600 K.", "at_300_k_w_per_m_k": 0.205, "along_x_y_and_z_at_300_k_w_per_m_k": [0.168, 0.192, 0.256], "by_temperature_w_per_m_k": {"100 K": 0.172, "150 K": 0.19, "200 K": 0.198, "250 K": 0.203, "300 K": 0.205, "400 K": 0.208, "500 K": 0.209, "600 K": 0.21}, "notes_on_the_results": {"cautions": ["Its response to a field was very uneven, or off by over 10% by the program's estimate, so it was run again without the field."]}}, "run_times": ["r²SCAN+rVV10 relaxation, perturbation theory with a field and Allen–Feldman sums in our DFT code (100 atoms): 622 s on 16 vCPUs (AMD EPYC).", "r²SCAN+rVV10 relaxation, perturbation theory and Allen–Feldman sums in our DFT code (100 atoms): 554 s on 16 vCPUs (AMD EPYC)."]}